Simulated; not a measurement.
{"formula": "Ca(OH)2", "space_group": "P-3m1", "property": "phonon spectrum", "method": {"name": "harmonic phonons by finite displacements in r²SCAN+rVV10", "program": "Our DFT code for the forces and phonopy 4.13 for the interpolation, with our own scripts for the force constants and sums", "known_error": "In our tests of r²SCAN, 11 of 136 crystals with a measured structure had an imaginary mode, and in 7 crystals whose lowest mode was at 20i to 73i cm⁻¹, VASP's lay within 9 cm⁻¹ of it."}, "notes": ["The LO–TO splitting is from Born charges and ε∞ found by perturbation theory in our DFT code with r²SCAN.", "The optical frequencies at Γ are without the shift of the longitudinal modes.", "The zone's boundary is listed only where a wave doubles the cell.", "A negative frequency is an imaginary one.", "The remaining notes are on the crystal's structure and ground state.", "The gap in r²SCAN+rVV10 is typically 20 to 30% too narrow, by our tests."], "caution": "Some of these results are doubtful; see the notes after them.", "values": {"has_imaginary_modes": null, "highest_frequency_cm-1": 3803, "optical_frequencies_at_gamma_cm-1": [260, 260, 283, 283, 341, 341, 351, 380, 720, 720, 3769, 3790], "highest_longitudinal_frequency_at_gamma_cm-1": 3803, "frequencies_at_zone_boundary_cm-1": {"A": [56, 56, 115, 239, 239, 300, 300, 355, 372, 372, 466, 703, 703, 3770, 3802], "L": [115, 127, 223, 249, 266, 276, 310, 315, 353, 362, 542, 774, 794, 3773, 3778], "M": [118, 143, 190, 264, 268, 270, 306, 310, 328, 363, 542, 782, 784, 3772, 3779]}, "dispersion_cm-1": {"(ζ, 0, 0)": {"ζ = 0": [0, 0, 0, 260, 260, 283, 335, 341, 351, 380, 602, 720, 720, 3769, 3790], "ζ = 1/8*": [36, 53, 94, 254, 269, 288, 326, 327, 343, 383, 593, 728, 731, 3770, 3789], "ζ = 1/4": [74, 99, 178, 238, 281, 287, 308, 308, 327, 382, 577, 747, 755, 3770, 3785], "ζ = 3/8*": [105, 131, 206, 241, 268, 286, 304, 306, 321, 372, 555, 770, 776, 3772, 3781], "ζ = 1/2": [118, 143, 190, 264, 268, 270, 306, 310, 328, 363, 542, 782, 784, 3772, 3779]}, "(ζ, ζ, 0)": {"ζ = 0": [0, 0, 0, 260, 260, 283, 335, 341, 351, 380, 602, 720, 720, 3769, 3790], "ζ = 1/6*": [79, 133, 191, 232, 271, 286, 300, 314, 328, 378, 581, 713, 793, 3771, 3783], "ζ = 1/4": [60, 183, 200, 242, 269, 278, 294, 318, 329, 358, 594, 688, 837, 3773, 3778], "ζ = 1/3": [-56, 185, 248, 248, 270, 270, 289, 327, 327, 340, 639, 639, 855, 3774, 3774], "ζ = 1/2": [118, 143, 190, 264, 268, 270, 306, 310, 328, 363, 542, 782, 784, 3772, 3779]}, "(0, 0, ζ)": {"ζ = 0": [0, 0, 0, 260, 260, 283, 283, 341, 341, 380, 460, 720, 720, 3769, 3803], "ζ = 1/8*": [22, 22, 42, 255, 255, 288, 288, 344, 344, 376, 461, 718, 718, 3770, 3803], "ζ = 1/4": [40, 40, 79, 247, 247, 295, 295, 354, 354, 368, 463, 711, 711, 3770, 3803], "ζ = 3/8*": [52, 52, 105, 241, 241, 299, 299, 359, 366, 366, 465, 706, 706, 3770, 3802], "ζ = 1/2": [56, 56, 115, 239, 239, 300, 300, 355, 372, 372, 466, 703, 703, 3770, 3802]}}, "density_of_states": {"bin_width_cm-1": 200, "percent_of_modes": [16, 50, 6, 11, 3, 0, 0, 0, 0, 0, 0, 0, 0, 0, 0, 0, 0, 0, 13, 0], "percent_imaginary": 0.1}, "mean_frequency_cm-1": null, "zero_point_energy_meV_per_atom": null, "vibrational_entropy_J_per_K_mol_atoms": null, "isochoric_heat_capacity_J_per_K_mol_atoms": null}, "measured": ["The measured heat capacity is 17.5 J/(K·mol of atoms), at 298 K, from a thermochemical table (quoted by the CRC Handbook of Chemistry and Physics, 2000).", "The measured standard entropy is 16.68 J/(K·mol of atoms), at 298 K, from a thermochemical table (quoted by the CRC Handbook of Chemistry and Physics, 2000).", "The measured highest infrared-active phonon that isn't an LO mode is 3645 cm⁻¹, an O–H stretch, at room temperature, by infrared spectroscopy (quoted by Mockenhaupt, thesis, 1999).", "A measured heat capacity is at constant pressure, and so tends to lie above one at constant volume. It also includes any share of the spins and of the conduction electrons.", "A measured entropy includes any share of the spins and of the conduction electrons, and what expansion adds, which a value at a fixed volume leaves out.", "A measured frequency includes anharmonicity, which a harmonic one leaves out, and a mode that the measurement doesn't see can lie higher.", "Measured: highest zone-centre phonon 3620 cm⁻¹ (Raman spectroscopy).", "Measured: highest zone-centre phonon 3637 cm⁻¹ (portlandite, powder, FTIR).", "Measured: highest zone-centre phonon 3645 cm⁻¹ (brucite type, powder, infrared spectroscopy)."], "structure": {"cell": {"a": 3.568, "c": 4.761}, "sites": [["Ca", "1a", 0, 0, 0], ["O", "2d", "1/3", "2/3", 0.2403], ["H", "2d", "1/3", "2/3", 0.4426]], "relaxed_in": "r²SCAN+rVV10", "starting_structure": "a measured one from the Crystallography Open Database"}, "ground_state": {"method": "r²SCAN+rVV10", "program": "our DFT code", "energy_above_hull_meV_per_atom": 0, "magnetic_order": "none"}, "notes_on_the_results": {"notes": ["The force constants are from frozen waves at 13 distinct wavevectors, on a superlattice that is at least 14 Å across. One more wave was calculated, where the interpolation was imaginary.", "It isn't settled whether any mode is imaginary. The lowest calculated mode is 56i cm⁻¹ at K. That mode's stiffness is within the calculation's noise of zero. The mode's curvature is −0.02 eV/Å², and the noise is put at 0.02, which makes every low frequency unsure, above all a light atom's. It has 60% of its kinetic energy on H and 39% on Ca. H moves furthest.", "The sums over the modes don't count as values, since they need every mode to be real, which is in doubt. With every imaginary mode, which is 0.1% of all, taken as a real one of the same size, the sums over the zone give a mean frequency of 811 cm⁻¹, a zero-point energy of 150.9 meV per atom, and at 298 K an entropy of 16.7 and a heat capacity of 16.7 J/(K·mol of atoms). The lowest gap in the spectrum runs from 384 to 460 cm⁻¹.", "The dispersion's lines are in the reciprocal axes of the conventional cell, and run from Γ up to the wave that doubles the primitive cell. A point with * is interpolated, which is least sure for the lowest branches, and can make a real mode imaginary. At ζ = 0 the longitudinal modes have their shift for that direction. A mode with * that lies below the lowest calculated one may be the interpolation's own error. Here the interpolation may well make the lowest modes too soft."]}, "run_times": {"this_property": ["Our DFT code, r²SCAN+rVV10 single point, 28 runs: from 5 s (5 atoms, 384 k-points) to 17 s (15 atoms, 80 k-points) on 4 vCPUs (AMD EPYC), summing to 5.5 min.", "Our DFT code, r²SCAN+rVV10 single point, 44 runs (20 atoms, 96 k-points): 7 to 15 s each on 16 vCPUs (AMD EPYC), summing to 6.8 min.", "Our DFT code, r²SCAN DFPT permittivity and Born charges with their ground state (5 atoms, 240 k-points, further k-points of its own for the field's response): 6 s on 4 vCPUs (AMD EPYC).", "phonopy, phonon spectrum and thermal properties from given force constants (5 atoms): 3 s on 4 vCPUs (Intel Xeon).", "phonopy, phonon density of states from given force constants (5 atoms): 2 s on 4 vCPUs (Intel Xeon).", "phonopy, phonon dispersion from given force constants (5 atoms): 1 s on 4 vCPUs (Intel Xeon).", "Together these used 2.2 vCPU-hours."]}}